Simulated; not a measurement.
{"formula": "CsCrO3Cl", "space_group": "Pnma", "property": "effective masses", "method": {"name": "r²SCAN without spin–orbit coupling or phonons, as the bare bands' conductivity masses, averaged over each edge's carriers at 300 K", "program": "The DFT code and BoltzTraP2 26.3.1"}, "notes": ["A carrier's mass is the harmonic mean over directions.", "The distance to the next band is the least at one k-point, among the states within 0.1 eV of the edge.", "Values are capped at 50 mₑ. A heavier mass is only rough, and the interpolation's noise can make it far too light.", "Coordinates of k are in the reciprocal axes of the conventional cell.", "The remaining notes are on the crystal's structure and ground state.", "In a chromate or an alkali metal's vanadate, the gap in r²SCAN can be too wide, as four were by 15 to 23% in our tests."], "caution": "Some of these results are doubtful; see the notes after them.", "structure": {"cell": {"a": 9.88, "b": 6.018, "c": 8.779}, "sites": [["Cs", "4c", 0.2086, 0.25, 0.1171], ["Cr", "4c", 0.0166, 0.25, 0.7363], ["Cl", "4c", 0.1084, 0.25, 0.5101], ["O", "4c", 0.3558, 0.25, 0.7834], ["O", "8d", 0.0643, 0.0312, 0.8249]], "relaxed_in": "r²SCAN", "starting_structure": "a calculated one from the Materials Project"}, "values": {"electron_mass_mₑ": 10, "electron_masses_by_direction_mₑ": {"along a": 8.2, "along c": 8.8, "along b": 19}, "electron_density_of_states_mass_mₑ": 14, "effective_density_of_conduction_states_at_300_K_per_cm3": 1.4e+21, "conduction_bottom_at": "zone-boundary point k = (0, 0.5, 0.5)", "distance_to_the_next_conduction_band_eV": 0.0, "hole_mass_mₑ": 6.1, "hole_masses_by_direction_mₑ": {"along a": 2.7, "along b": 9.2, "along c": "over 50"}, "hole_density_of_states_mass_mₑ": 9.0, "effective_density_of_valence_states_at_300_K_per_cm3": 6.8e+20, "valence_top_at": "Γ", "distance_to_the_next_valence_band_eV": 0.0}, "ground_state": {"method": "r²SCAN", "program": "dft", "energy_above_hull_meV_per_atom": 0, "magnetic_order": "none"}, "notes_on_the_results": {"notes": ["The conduction band comes within 0.02 eV of its bottom at Γ too.", "Two bands meet at the conduction bottom.", "Holes, whose edge lies at Γ: 2.70 mₑ along a, 9.18 along b and 73 along c, with a harmonic mean of 6.08. Their density-of-states mass, with all bands and valleys, is 9.00 mₑ. At the edge's own wavevector, the next band lies 0.03 eV lower. Among the states within 0.1 eV of the edge, that vertical distance falls to zero."], "on_the_method": {"known_error": "We have no test on bands as narrow as its electrons' and holes', whose masses depend strongly on the functional, and whose real carriers often hop as small polarons."}}, "run_times": {"this_property": ["r²SCAN single point with band energies, 5 runs (24 atoms, 24 k-points): from 11 s (bands at 30 k-points) to 40 s (bands at 320 k-points) on 16 vCPUs (AMD EPYC), summing to 2.4 min.", "r²SCAN single point with band energies (24 atoms, 24 k-points, bands at 2 k-points): 17 s on 4 vCPUs (AMD EPYC).", "BoltzTraP2, band interpolation and Boltzmann transport (24 atoms, 16 bands, 356 irreducible k-points): 5 s on 4 vCPUs (Intel Xeon).", "Together these used 40 vCPU-minutes."]}}